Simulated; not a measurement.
{"material": "amorphous SiO₂/largely crystalline HfO₂ with an oxide layer of 75% La and 25% Sn", "family": "dipole layers between amorphous silica and largely crystalline hafnia", "design": {"dopant": "Sn", "codopant": "La", "share": 75}, "added_cations_1e14_per_cm2": {"La": 5.44, "Sn": 1.81}, "method": "Learned potentials made this structure. NEP89 quenched the two films, and PET-MAD relaxed them, and then, with every mass set to 25 u, melted the middle of the stack at 5000 K, held it at 3200 K for 4.5 ps, cooled it to 1400 K in 9 ps and then to 100 K, and relaxed it. r²SCAN at 500 eV (PAW, Γ point, dipole correction) then relaxed it for up to 12 steps, towards 0.12 eV/Å. Atoms tagged 0 stayed where the potentials put them, and those tagged 2 moved as one body. The undoped stacks' and crystalline oxides' values were calculated beforehand in the DFT code, with the same PAW files. A threshold shift is the vacuum step of a blank, which is the same stack with a layer of HfO₂, less this stack's.", "check_against_measurements": "This method missed its check: for six elements, differences between mean shifts were 0.32 V off, where 0.25 was allowed and predicting no change gives 0.44. That supports a large change's direction, and not its size. The other quantities are unchecked. No measured shift was compared for Sn.", "limits": "There is no silicon channel, gate metal or fixed charge, and the layer was put at the interface by hand. The potentials have no explicit long-range electrostatics. PET-MAD's energies favour large dipoles more than r²SCAN's do, so it probably exaggerates differences between layers. The slab's free faces can set its gap. The melt's height is fixed by an assumed volume for each oxide, which the added thickness mostly repeats.", "note": "This is one small glass. Its step scatters from glass to glass by 0.6 to 1.2 V, depending on the layer, so only the mean of many is a prediction. A state's shares are as the DFT code divides it among the atoms, and another division would give other shares.", "zero_of_the_shifts": "The blank only adds HfO₂ to HfO₂, which should shift nothing, yet its vacuum step lies 0.26 ± 0.05 V from that of the stack with no layer, for an unknown cause. So the zero of these shifts is unsure by about that much, and those from the blank were mostly more negative than the measured ones.", "threshold_shift_of_all_cells_V": {"mean": -0.511, "standard_error": 0.065, "cells": 123, "mean_from_the_stack_with_no_layer": -0.237}, "r2SCAN": {"vacuum_step_hafnia_less_silica_eV": -1.393, "slab_gap_eV": 3.947, "highest_filled_state_shares": {"Si": 0.0, "O": 0.94, "Hf": 0.03, "La": 0.03, "Sn": 0.0}, "lowest_empty_state_shares": {"Si": 0.04, "O": 0.59, "Hf": 0.08, "La": 0.1, "Sn": 0.19}, "threshold_shift_V": -0.385, "largest_force_left_eV_per_angstrom": 0.179, "dopants": {"La": {"effective_coordination_number": 4.78, "oxygen_bond_angstrom": 2.375, "share_of_its_oxygens_on_Si": 0.35, "share_of_its_oxygens_on_Hf": 0.61}, "Sn": {"effective_coordination_number": 5.24, "oxygen_bond_angstrom": 2.041, "share_of_its_oxygens_on_Si": 0.27, "share_of_its_oxygens_on_Hf": 0.64}}, "Si_O_Si_bridges": 43, "oxygens_on_one_Si": 10, "O_O_bonds": 0}, "structure_from_the_learned_potentials": {"cell_angstrom": [10.5, 10.5, 29.0], "elements": "Si O O Si O O O O O O O O O O Si O O O O Si O Si O Si O O O Si O O Si O Si Si O O O O O Si O O Si Si Si Si Si O O O O O O Si Si O O O Si Si Si Si O O O O O O Si Si O O O O O Hf O O Hf Hf O O O Hf Hf O Hf O Hf O O Hf O O O O O O O O O O Hf Hf O Hf O Hf Hf Hf O O Hf O O O O O O O O Hf O O O O O O Hf O O Hf O Hf Hf O Hf O Hf Hf Hf O O O La La O O Sn O La O La O La O O La O O O O O Sn O", "tags": "011000001100101101111111010100100110011011101011111001101100001100000110122221121212221222111222221221211121111121112211121121211222111122212122111111111111111111111", "positions_angstrom": [[5.218, 5.362, 7.794], [4.199, 5.016, 11.812], [9.069, 5.831, 10.087], [4.324, 3.213, 5.905], [1.137, 1.319, 5.72], [6.629, 0.207, 5.923], [0.399, 10.289, 7.875], [4.559, 6.758, 7.235], [2.981, 3.855, 9.85], [8.087, 3.639, 15.228], [2.836, 3.386, 5.263], [2.194, 7.564, 6.45], [1.115, 8.389, 9.62], [7.838, 1.337, 8.04], [1.63, 3.352, 9.109], [0.661, 4.626, 9.266], [4.456, 1.588, 6.033], [9.193, 9.247, 9.715], [5.614, 7.173, 11.617], [5.711, 0.547, 13.562], [5.452, 5.503, 9.432], [4.209, 10.013, 9.165], [3.056, 0.436, 9.791], [7.02, 3.044, 11.873], [0.028, 6.51, 5.302], [9.156, 1.459, 14.525], [10.154, 7.907, 7.456], [1.922, 7.824, 10.912], [5.563, 3.87, 5.028], [4.366, 4.037, 7.327], [9.124, 3.044, 14.091], [4.326, 9.26, 6.082], [7.028, 4.199, 5.73], [9.58, 4.875, 8.925], [0.902, 7.658, 12.159], [3.38, 8.829, 8.447], [7.637, 2.713, 5.939], [5.282, 9.428, 10.219], [2.554, 1.477, 12.08], [1.472, 2.885, 5.999], [1.696, 4.463, 12.181], [6.614, 4.646, 11.808], [4.912, 8.669, 11.583], [0.607, 7.782, 6.132], [2.762, 4.907, 11.076], [0.201, 0.11, 6.253], [9.509, 10.239, 10.989], [6.89, 2.547, 10.338], [8.976, 9.667, 12.368], [6.25, 1.891, 12.761], [5.549, 9.616, 12.76], [1.792, 2.91, 7.591], [9.182, 0.542, 5.942], [5.515, 5.614, 11.067], [8.16, 2.071, 9.426], [9.522, 5.233, 7.352], [8.953, 1.159, 10.487], [1.056, 2.1, 9.939], [10.381, 8.952, 8.688], [7.81, 1.194, 6.438], [5.103, 0.162, 6.475], [3.623, 8.076, 7.021], [8.956, 3.386, 9.027], [8.513, 3.23, 12.552], [5.194, 0.178, 8.082], [0.514, 9.245, 5.418], [6.644, 5.122, 7.025], [0.252, 3.848, 5.526], [9.777, 5.136, 5.764], [1.855, 0.96, 10.752], [2.453, 6.367, 10.446], [8.309, 4.967, 5.043], [9.77, 6.844, 14.225], [5.221, 8.46, 22.147], [5.222, 5.741, 21.962], [1.724, 6.996, 23.544], [1.723, 5.742, 21.962], [2.035, 7.708, 19.008], [8.784, 5.818, 19.74], [5.219, 1.74, 23.536], [3.539, 6.206, 16.453], [3.469, 0.447, 23.9], [3.44, 10.264, 20.242], [6.97, 9.578, 22.433], [10.471, 4.333, 22.45], [1.718, 3.215, 22.154], [5.388, 5.944, 19.751], [6.967, 2.887, 23.97], [8.718, 1.74, 23.538], [8.72, 3.218, 22.157], [7.058, 7.701, 16.69], [10.48, 8.37, 18.502], [1.272, 0.478, 14.812], [6.97, 8.142, 23.966], [1.714, 0.492, 21.949], [8.725, 5.746, 21.968], [8.717, 0.493, 21.949], [1.723, 8.462, 22.146], [8.704, 4.242, 18.37], [10.468, 2.887, 23.971], [5.219, 0.489, 21.948], [7.162, 7.051, 19.741], [3.47, 4.33, 22.443], [1.552, 0.514, 19.832], [10.493, 4.518, 20.322], [1.508, 1.013, 16.682], [3.472, 8.144, 23.965], [10.484, 3.185, 18.587], [4.662, 0.379, 16.274], [6.844, 3.162, 18.619], [4.513, 8.761, 15.857], [3.486, 5.094, 20.071], [5.222, 6.994, 23.545], [7.121, 1.759, 20.035], [0.615, 10.353, 18.072], [3.044, 10.188, 17.294], [6.967, 0.446, 23.905], [3.474, 5.699, 23.917], [8.642, 9.384, 18.418], [6.945, 4.553, 20.297], [6.872, 9.752, 20.288], [3.472, 9.578, 22.429], [6.038, 2.23, 16.811], [10.264, 1.755, 19.99], [6.972, 5.699, 23.923], [1.032, 7.934, 16.63], [8.722, 8.465, 22.155], [10.467, 9.713, 20.336], [8.693, 0.466, 19.738], [5.221, 3.214, 22.151], [10.479, 5.7, 23.926], [1.717, 1.74, 23.537], [8.508, 1.722, 17.864], [5.272, 0.652, 19.853], [3.058, 8.027, 17.227], [1.951, 2.14, 18.74], [10.472, 9.58, 22.431], [10.466, 0.445, 23.906], [8.724, 6.997, 23.551], [1.562, 5.95, 19.886], [6.97, 4.332, 22.448], [0.43, 2.741, 16.674], [3.468, 2.888, 23.966], [10.476, 8.143, 23.964], [2.239, 2.518, 13.88], [3.485, 3.828, 17.747], [4.308, 0.909, 14.256], [3.268, 8.569, 11.561], [6.754, 8.57, 18.445], [4.85, 7.578, 18.598], [5.611, 6.733, 15.613], [9.372, 6.748, 17.926], [10.098, 5.62, 12.183], [4.858, 2.445, 19.139], [0.041, 9.073, 13.856], [10.352, 7.083, 20.159], [5.746, 10.314, 18.008], [10.27, 5.732, 16.106], [6.608, 0.287, 14.951], [3.244, 2.046, 16.225], [5.661, 4.855, 18.066], [1.283, 4.869, 18.172], [10.498, 3.875, 14.073], [7.763, 1.694, 15.971], [0.657, 10.429, 11.229]]}, "structure_after_r2SCAN": {"cell_angstrom": [10.5, 10.5, 29.0], "elements": "Si O O Si O O O O O O O O O O Si O O O O Si O Si O Si O O O Si O O Si O Si Si O O O O O Si O O Si Si Si Si Si O O O O O O Si Si O O O Si Si Si Si O O O O O O Si Si O O O O O Hf O O Hf Hf O O O Hf Hf O Hf O Hf O O Hf O O O O O O O O O O Hf Hf O Hf O Hf Hf Hf O O Hf O O O O O O O O Hf O O O O O O Hf O O Hf O Hf Hf O Hf O Hf Hf Hf O O O La La O O Sn O La O La O La O O La O O O O O Sn O", "tags": "011000001100101101111111010100100110011011101011111001101100001100000110122221121212221222111222221221211121111121112211121121211222111122212122111111111111111111111", "positions_angstrom": [[5.218, 5.362, 7.794], [4.002, 5.125, 11.813], [8.97, 5.971, 10.009], [4.324, 3.213, 5.905], [1.137, 1.319, 5.72], [6.629, 0.207, 5.923], [0.399, 10.289, 7.875], [4.559, 6.758, 7.235], [2.842, 3.862, 9.872], [7.436, 3.746, 14.985], [2.836, 3.386, 5.263], [2.194, 7.564, 6.45], [1.079, 8.423, 9.633], [7.838, 1.337, 8.04], [1.517, 3.338, 9.098], [0.481, 4.545, 9.3], [4.456, 1.588, 6.033], [9.155, 9.295, 9.662], [5.453, 7.218, 11.624], [5.064, 0.674, 13.593], [5.359, 5.53, 9.432], [4.151, 10.058, 9.137], [2.931, 0.474, 9.604], [6.595, 2.892, 11.802], [0.028, 6.51, 5.302], [8.611, 1.518, 14.948], [10.154, 7.907, 7.456], [1.73, 7.779, 10.949], [5.563, 3.87, 5.028], [4.366, 4.037, 7.327], [8.596, 2.95, 14.094], [4.326, 9.26, 6.082], [7.028, 4.199, 5.73], [9.435, 4.91, 8.923], [0.702, 7.589, 12.181], [3.38, 8.829, 8.447], [7.637, 2.713, 5.939], [5.126, 9.556, 10.335], [2.558, 1.45, 11.91], [1.472, 2.885, 5.999], [1.479, 4.53, 12.151], [6.395, 4.549, 11.72], [4.689, 8.696, 11.605], [0.607, 7.782, 6.132], [2.578, 4.939, 11.06], [0.201, 0.11, 6.253], [9.418, 10.303, 10.936], [6.624, 2.356, 10.277], [8.804, 9.767, 12.296], [5.593, 1.897, 12.636], [4.999, 9.616, 12.946], [1.792, 2.91, 7.591], [9.182, 0.542, 5.942], [5.354, 5.634, 11.063], [8.003, 2.096, 9.435], [9.522, 5.233, 7.352], [8.904, 1.245, 10.448], [0.926, 2.077, 9.886], [10.381, 8.952, 8.688], [7.81, 1.194, 6.438], [5.103, 0.162, 6.475], [3.623, 8.076, 7.021], [8.611, 3.532, 9.111], [8.029, 2.81, 12.564], [5.194, 0.178, 8.082], [0.514, 9.245, 5.418], [6.644, 5.122, 7.025], [0.252, 3.848, 5.526], [9.777, 5.136, 5.764], [1.774, 0.931, 10.644], [2.256, 6.361, 10.383], [8.309, 4.967, 5.043], [9.184, 6.787, 14.06], [3.907, 8.843, 21.938], [3.908, 6.124, 21.754], [0.41, 7.379, 23.335], [0.409, 6.125, 21.754], [0.72, 8.152, 18.827], [7.493, 6.205, 19.492], [3.905, 2.123, 23.327], [2.345, 6.868, 16.151], [2.155, 0.83, 23.692], [2.162, 10.591, 20.084], [5.656, 9.961, 22.224], [9.157, 4.716, 22.241], [0.404, 3.598, 21.945], [4.065, 6.329, 19.576], [5.653, 3.27, 23.761], [7.404, 2.123, 23.329], [7.406, 3.602, 21.948], [5.596, 7.965, 16.425], [9.198, 8.778, 18.209], [0.549, 0.69, 14.597], [5.656, 8.525, 23.757], [0.4, 0.875, 21.74], [7.411, 6.129, 21.76], [7.403, 0.876, 21.74], [0.409, 8.845, 21.937], [7.412, 4.632, 18.123], [9.154, 3.27, 23.763], [3.905, 0.872, 21.739], [5.87, 7.406, 19.481], [2.156, 4.713, 22.234], [0.301, 0.857, 19.583], [9.176, 4.907, 20.12], [0.222, 1.437, 16.39], [2.158, 8.527, 23.756], [9.198, 3.492, 18.538], [3.464, 0.91, 16.267], [5.525, 3.55, 18.439], [3.184, 9.412, 15.716], [2.159, 5.493, 19.872], [3.908, 7.377, 23.336], [5.803, 2.121, 19.817], [-0.713, 10.824, 17.81], [1.786, 10.769, 17.293], [5.653, 0.829, 23.696], [2.16, 6.082, 23.708], [7.332, 9.762, 18.154], [5.655, 4.94, 20.103], [5.603, 10.104, 20.088], [2.158, 9.962, 22.22], [5.075, 2.6, 16.572], [9.023, 2.084, 19.928], [5.658, 6.082, 23.714], [-0.128, 8.535, 16.418], [7.408, 8.848, 21.946], [9.179, 10.067, 20.087], [7.424, 0.813, 19.563], [3.907, 3.597, 21.942], [9.165, 6.082, 23.717], [0.403, 2.123, 23.328], [7.466, 2.116, 17.841], [3.995, 0.97, 19.657], [1.868, 8.541, 17.135], [0.667, 2.585, 18.657], [9.158, 9.963, 22.222], [9.152, 0.828, 23.697], [7.41, 7.38, 23.342], [0.247, 6.401, 19.698], [5.656, 4.716, 22.239], [-0.708, 3.266, 16.608], [2.154, 3.271, 23.757], [9.162, 8.526, 23.756], [1.686, 2.545, 13.566], [2.1, 4.253, 17.569], [3.669, 1.173, 14.237], [3.074, 8.5, 11.594], [5.482, 8.883, 18.173], [3.522, 8.037, 18.539], [4.182, 7.551, 14.954], [8.102, 7.142, 17.641], [9.779, 5.623, 12.148], [3.564, 2.664, 18.722], [-0.333, 9.003, 13.92], [9.02, 7.482, 19.9], [4.55, 10.655, 17.829], [8.916, 5.722, 16.018], [5.96, 0.477, 14.949], [2.066, 2.494, 15.994], [4.262, 5.163, 17.976], [-0.028, 5.346, 18.004], [9.958, 3.772, 13.901], [6.861, 1.966, 15.942], [0.565, 10.445, 11.181]]}, "run_times": ["melt and quench of 2 cells with the learned potential PET-MAD, 64 runs (165 atoms): 2,073 to 5,273 s each on 4 vCPUs (AMD EPYC, Intel Xeon).", "r²SCAN relaxation, 128 runs (165 atoms): 131 to 2,076 s each on 16 vCPUs (AMD EPYC, Intel Xeon).", "HSE06 single point, 4 runs (165 atoms): 405 to 463 s each on 16 vCPUs (AMD EPYC)."]}